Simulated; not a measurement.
{"formula": "GdHIBr", "space_group": "P6_3mc", "property": "relaxed structure and formation energy", "method": {"name": "r²SCAN+rVV10", "program": "dft", "known_error": "On layered crystals in our tests, it missed measured formation enthalpies by 0.08 eV per atom and volumes by 1.9% on average. Its competing phases and elements may have used any of our builds. Put on one zero, their energies agreed within 0.13 meV per atom in nine of ten, but about one magnetic run in fifty ended in another state."}, "notes": ["A learned potential took the relaxation's first steps, and DFT finished it. No distortion of lower symmetry was looked for, except any that an order of spins or orbitals brings, so the crystal may be unstable against one.", "The values with spin–orbit coupling rest on a further run, with no atom moved and the spins started along c. All the others leave it out.", "The hull is built from a list of measured and predicted phases of these elements, in the same method. Most of those were relaxed by a learned potential and then loosely by DFT, which in a few left the potential's cell as it was.", "The formation energy leaves out zero-point energy, which matters with so much hydrogen.", "Our list of phases has no other structure of this formula, so none was compared.", "Its gap is called direct or indirect in the zone of the magnetic cell, which is 4 times as large as the crystal's primitive cell and folds its bands.", "The gap of a halide in r²SCAN+rVV10 is typically 25 to 35% too narrow, by our tests.", "With spin–orbit coupling a gap in r²SCAN+rVV10 is usually too narrow, so it needn't be nearer the real one than the gap without.", "r²SCAN+rVV10 can choose the wrong magnetic order, or give one to a crystal that really has none."], "caution": "Some of these results are doubtful; see the notes after them.", "structure": {"cell": {"a": 3.946, "c": 14.706}, "sites": [["Gd", "2a", 0, 0, 0], ["H", "2b", "1/3", "2/3", 0.0022], ["I", "2b", "1/3", "2/3", 0.6463], ["Br", "2b", "1/3", "2/3", 0.3719]], "relaxed_in": "r²SCAN+rVV10", "before_relaxation": {"source": "a calculated one from the Open Quantum Materials Database", "space_group": "P6_3mc", "cell": {"a": 3.958, "c": 15.349}, "sites": [["Gd", "2a", 0, 0, 0], ["H", "2b", "1/3", "2/3", 0.003], ["I", "2b", "1/3", "2/3", 0.6402], ["Br", "2b", "1/3", "2/3", 0.3767]]}}, "values": {"formation_energy_eV_per_atom": -1.558, "energy_above_hull_meV_per_atom": 5, "cohesive_energy_eV_per_atom": 3.95, "band_gap_eV": 2.93, "gap_is_direct": false, "least_direct_gap_eV": 2.94, "density_g_per_cm3": 6.11, "volume_Å3_per_atom": 24.79, "magnetic_order": "antiferromagnetic", "kind_of_order_is_decided_in_this_method": true, "net_moment_μB_per_formula_unit": 0.0, "formation_energy_with_spin_orbit_eV_per_atom": -1.55, "band_gap_with_spin_orbit_eV": 2.55, "dimensions_of_bonding": 2, "is_polar": true, "nearest_neighbours_Å": {"Gd–H": 2.28, "Gd–Br": 2.96, "H–I": 3.11}, "neighbours": {"Gd": "3 H at 2.28 Å, 3 Br at 2.96 Å and 3 I at 3.13 Å", "H": "3 Gd at 2.28 Å", "I": "3 H at 3.11 Å and 3 Gd at 3.13 Å", "Br": "3 Gd at 2.96 Å"}, "shortest_distances_of_other_pairs_Å": {"Gd–Gd": 3.95}, "lowest_mixture_of_other_formulas": [{"formula": "GdHBr2", "space_group": "P6_3/mmc", "share_of_atoms": 0.5, "formation_energy_eV_per_atom": -1.738, "structure_is_by_analogy": true}, {"formula": "GdHI2", "space_group": "P6_3/mmc", "share_of_atoms": 0.5, "formation_energy_eV_per_atom": -1.388, "structure_is_from": "OQMD"}], "energy_above_that_mixture_meV_per_atom": 5}, "notes_on_the_results": {"notes": ["Through its 3 H, 3 I and 3 Br, Gd shares faces with 6 Gd.", "The strongest bonds, judged by their lengths, form layers, and the shortest contact between those is I–Br at 4.02 Å.", "The formation energy is relative to ferromagnetic hcp Gd, H₂ molecules, solid I₂ and solid Br₂.", "Its band edges weren't searched for again with spin–orbit coupling, so its gap with that may be too wide."]}, "run_times": {"relaxation_and_ground_state": ["The learned potential PET-OMat, first guess at the structure, which DFT may not use (8 atoms): 8 s on 4 vCPUs (AMD EPYC).", "r²SCAN+rVV10 single point, 8 runs (spin-polarised): from 11 s (8 atoms, 50 k-points, light settings) to 27 s (16 atoms, 36 k-points, light settings) on 4 vCPUs (Intel Xeon), summing to 2.1 min.", "r²SCAN+rVV10 single point, 3 runs (spin-polarised, light settings): from 9 s (16 atoms, 36 k-points) to 11 s (32 atoms, 24 k-points) on 16 vCPUs, summing to 30 s.", "r²SCAN+rVV10 relaxation, 2 runs (8 atoms, 72 k-points, spin-polarised): 20 s (2 steps) and 32 s (8 steps) on 4 vCPUs (Intel Xeon).", "r²SCAN+rVV10 relaxation, 4 runs (spin-polarised): from 8 s (8 atoms, 300 k-points, 4 steps) to 80 s (32 atoms, 108 k-points, 2 steps) on 16 vCPUs, summing to 2.4 min.", "r²SCAN+rVV10 single point with band energies, 4 runs (32 atoms, spin-polarised): from 31 s (8 k-points, bands at 13 k-points) to 2.2 min (108 k-points, bands at 33 k-points) on 16 vCPUs, summing to 5.3 min.", "r²SCAN+rVV10+SOC single point with band energies, 2 runs (32 atoms, 8 k-points, bands at 13 k-points): 55 to 94 s each on 16 vCPUs (Intel Xeon).", "Together these used 3.1 vCPU-hours."]}}